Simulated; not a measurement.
{"formula": "SrCo2(AsO4)2", "space_group": "R-3", "property": "relaxed structure and formation energy", "method": {"name": "r²SCAN+U (U = 2.3 eV on Co)", "program": "dft", "known_error": "On oxides and halides with a U in our tests, it missed measured formation enthalpies by 0.03 eV per atom and volumes by 1% on average. Its competing phases and elements may have used any of our builds. Put on one zero, their energies agreed within 0.13 meV per atom in nine of ten, but about one magnetic run in fifty ended in another state."}, "notes": ["A learned potential took the relaxation's first steps, and DFT finished it. No distortion of lower symmetry was looked for, except any that an order of spins or orbitals brings, so the crystal may be unstable against one.", "The hull is built from a list of measured and predicted phases of these elements, in the same method. Most of those were relaxed by a learned potential and then loosely by DFT, which in a few left the potential's cell as it was.", "The energies of the metals with a U, and of O₂, F₂ and Cl₂, each have a shift that is fitted to measured formation enthalpies.", "A label such as O1 counts that element's sites, in the structure's order.", "The formation energy is relative to fcc Sr (ferromagnetic in r²SCAN, unlike the real metal; the moments lower that metal by about 8 meV per Sr atom), Co's fitted energy, black As (not its usual form) and O₂'s fitted energy.", "In our tests on oxides, the gap in r²SCAN with a U missed measured ones by 0.5 eV on average, and was about as often too wide as too narrow.", "r²SCAN+U can choose the wrong magnetic order, or give one to a crystal that really has none."], "caution": "Some of these results are doubtful; see the notes after them.", "values": {"formation_energy_eV_per_atom": -1.82, "energy_above_hull_meV_per_atom": 19, "band_gap_eV": 2.92, "gap_is_direct": false, "least_direct_gap_eV": 3.37, "density_g_per_cm3": 5.04, "volume_Å3_per_atom": 12.25, "magnetic_order": "ferromagnetic", "kind_of_order_is_decided_in_this_method": false, "net_moment_μB_per_formula_unit": 6.0, "dimensions_of_bonding": 3, "is_polar": false, "nearest_neighbours_Å": {"As–O": 1.66, "Co–O": 2.07, "Sr–O": 2.9}, "neighbours": {"Sr": "12 O (6 at 2.90 and 6 at 2.95 Å) [SrO₁₂ cuboctahedron]", "Co": "6 O (3 at 2.07 and 3 at 2.11 Å) [CoO₆ octahedron, angles 84 to 94°]", "As": "4 O (1 at 1.66 and 3 at 1.71 Å) [AsO₄ tetrahedron]", "O1": "1 As at 1.66 Å and 3 Sr at 2.90 Å", "O2": "1 As at 1.71 Å, 2 Co at 2.07 and 2.11 Å and 1 Sr at 2.95 Å"}, "shortest_distances_of_other_pairs_Å": {"Co–Co": 2.89, "Sr–Co": 3.81}, "lowest_mixture_of_other_formulas": [{"formula": "Co3(AsO4)2", "space_group": "P2_1/c", "share_of_atoms": 0.667, "formation_energy_eV_per_atom": -1.437, "structure_is_from": "the Materials Project"}, {"formula": "Sr3(AsO4)2", "space_group": "R-3m", "share_of_atoms": 0.333, "formation_energy_eV_per_atom": -2.61, "structure_is_from": "the Materials Project"}], "energy_above_that_mixture_meV_per_atom": 9}, "measured": ["Measured on SrCo2As2O8 (P-1): volume 12.70 Å³/atom (diffraction)."], "structure": {"cell": {"a": 4.996, "c": 22.101}, "sites": [["Sr", "3a", 0, 0, 0], ["Co", "6c", 0, 0, 0.1723], ["As", "6c", 0, 0, 0.4201], ["O", "6c", 0, 0, 0.3452], ["O", "18f", 0.0005, 0.3514, 0.778]], "relaxed_in": "r²SCAN+U (U = 2.3 eV on Co)", "before_relaxation": {"source": "a calculated one from the Open Quantum Materials Database", "space_group": "R-3", "cell": {"a": 4.986, "c": 21.931}, "sites": [["Sr", "3a", 0, 0, 0], ["Co", "6c", 0, 0, 0.1718], ["As", "6c", 0, 0, 0.4192], ["O", "6c", 0, 0, 0.3425], ["O", "18f", 0.0066, 0.3507, 0.7772]]}}, "notes_on_the_results": {"notes": ["Through its 12 O, Sr shares faces with 2 Co, edges with 6 Sr and 6 As, and corners with 6 Co. Through its 6 O, Co shares a face with 1 Sr, edges with 3 Co, and corners with 3 Sr and 6 As. Through its 4 O, As shares edges with 3 Sr, and corners with 6 Co.", "The crystal lies 19 meV per atom above another structure of this formula, one from the Materials Project in space group P-1. That structure has a formation energy of −1.839 eV per atom and 12.9 Å³ per atom, and is listed with 26 atoms in its primitive cell. On its own mesh of k-points, that structure's gap is 3.1 eV in r²SCAN+U (a full calculation may find another magnetic order, and a gap that differs by about 1 eV). The Materials Project or the COD lists a sample in that space group.", "The magnetic order is undecided, since the lowest states are too close to rank with confidence.", "The gap depends on the order: in r²SCAN+U and on the same k-points, another state, with opposed spins and no net moment, has a gap that is 0.09 eV wider.", "Occupations of the d shells' natural orbitals, out of 1 for each spin, with U = 2.3 eV on Co: Co, majority 1.00 × 3, 0.99 × 2 and minority 0.99 × 2, 0.11 × 2, 0.05.", "The electrons with a U may settle in several states, and this is the lowest that a search found in this cell.", "The band gap runs from the top of the valence bands at a point near k = (0.33, 0.33, 0) in the minority spin to the bottom of the conduction bands at Γ in the other. The least direct gap within one spin lies at Γ. Here k is in the reciprocal axes of the conventional cell."]}, "run_times": {"relaxation_and_ground_state": ["The learned potential PET-OMat, first guess at the structure, which DFT may not use (13 atoms): 9 s on 4 vCPUs (AMD EPYC).", "r²SCAN+U single point, 10 runs (13 atoms): from 7 s (64 k-points, light settings) to 15 s (128 k-points, spin-polarised, light settings) on 4 vCPUs (AMD EPYC), summing to 1.9 min.", "r²SCAN+U single point, 9 runs (spin-polarised): from 8 s (26 atoms, 49 k-points, light settings) to 21 s (52 atoms, 16 k-points, light settings) on 16 vCPUs (AMD EPYC), summing to 2.0 min.", "r²SCAN+U search for the lowest filling of the orbitals, 2 runs (13 atoms, 25 k-points, spin-polarised, light settings): 7 to 41 s each on 4 vCPUs (AMD EPYC).", "r²SCAN+U relaxation (13 atoms, 64 k-points, spin-polarised, 6 steps): 11 s on 16 vCPUs (AMD EPYC).", "r²SCAN+U single point with band energies, 2 runs (13 atoms, 256 k-points, spin-polarised): 10 s (bands at 22 k-points) and 15 s (bands at 80 k-points) on 16 vCPUs (AMD EPYC).", "Together these used 53 vCPU-minutes."]}}